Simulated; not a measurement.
{"series": "The ions of IrCl2X, in the gas", "what_changes": "the ligand X", "about": "These values are gathered from the members' own records, and the series may have further members that aren't given here. A pair of members is compared in the methods that have both. The methods disagree on it if two put it in opposite orders, each by more than any stated margin, and it's otherwise too close to tell if one is within that margin. Signs are counted likewise. A percentage is null where the mean size is within the margin. Agreement between methods doesn't show that they're right.", "quantities": [{"quantity": "the vertical ionisation energy, in eV", "methods_and_checks": ["Single points in PySCF, in a triple-zeta basis with diffuse functions (quadruple zeta for CCSD(T)), on ωB97X-D3(BJ) structures, with a shared spin–orbit shift and, unless the value is vertical, zero-point energy. A member may never have been made. The check that follows covers only the members that are marked as within it. On 24 measured vertical ionisation energies of transition metals' compounds (d⁰ and d¹⁰ halides and oxides, metallocenes and two carbonyls), ωB97M-V is off by a mean of 0.22 eV (2.3%), which passes the limit of 5% that was set beforehand, as do its trends."], "members": [{"member": "IrHCl2 (X = H)", "ωB97M-V": 9.8, "PBE0-D3(BJ)": 9.59, "r²SCAN-D4": 9.48, "B2GP-PLYP-D3(BJ)": 9.66, "CCSD(T)": 9.77}, {"member": "IrMeCl2 (X = Me)", "ωB97M-V": 9.45, "PBE0-D3(BJ)": 9.23, "r²SCAN-D4": 9.13, "B2GP-PLYP-D3(BJ)": 9.32, "CCSD(T)": 9.43}, {"member": "IrFCl2 (X = F)", "ωB97M-V": 10.23, "PBE0-D3(BJ)": 10.01, "r²SCAN-D4": 9.75, "B2GP-PLYP-D3(BJ)": 9.98, "CCSD(T)": 10.11}, {"member": "IrCl3 (X = Cl)", "ωB97M-V": 9.9, "PBE0-D3(BJ)": 9.67, "r²SCAN-D4": 9.42, "B2GP-PLYP-D3(BJ)": 9.62, "CCSD(T)": 9.77}, {"member": "IrCl2Br (X = Br)", "ωB97M-V": 9.68, "PBE0-D3(BJ)": 9.43, "r²SCAN-D4": 9.2, "B2GP-PLYP-D3(BJ)": 9.37, "CCSD(T)": 9.53}, {"member": "IrCl2(NH2) (X = NH2, amido)", "ωB97M-V": 8.72, "PBE0-D3(BJ)": 8.54, "r²SCAN-D4": 8.28, "B2GP-PLYP-D3(BJ)": 8.62, "CCSD(T)": 8.66}, {"member": "IrCl2(OH) (X = OH, hydroxo)", "note": "In B2GP-PLYP-D3(BJ), IrCl2(OH)⁺ at the neutral's structure slid away from the electronic state that it started in. The triplet of IrCl2(OH) lies too close to its singlet to be sure of its spin.", "ωB97M-V": 9.33, "PBE0-D3(BJ)": 9.12, "r²SCAN-D4": 8.84, "B2GP-PLYP-D3(BJ)": 9.24, "CCSD(T)": 9.24}], "agreement": {"margin": 0.05, "all methods": {"on_each_member's_sign": {"agree": 7, "disagree": 0}, "on_each_pair's_order": {"agree": 19, "disagree": 1, "too_close_to_tell": 1}}, "PBE0-D3(BJ) against ωB97M-V": {"on_each_member's_sign": {"agree": 7, "disagree": 0}, "on_each_pair's_order": {"agree": 21, "disagree": 0}, "mean_difference": -0.217, "mean_absolute_difference_as_percent_of_the_mean_size": 2.3, "mean_absolute_difference_in_changes_between_members_as_percent_of_their_mean_size": 4.3}, "r²SCAN-D4 against ωB97M-V": {"on_each_member's_sign": {"agree": 7, "disagree": 0}, "on_each_pair's_order": {"agree": 20, "disagree": 1}, "mean_difference": -0.43, "mean_absolute_difference_as_percent_of_the_mean_size": 4.5, "mean_absolute_difference_in_changes_between_members_as_percent_of_their_mean_size": 14.5}, "B2GP-PLYP-D3(BJ) against ωB97M-V": {"on_each_member's_sign": {"agree": 7, "disagree": 0}, "on_each_pair's_order": {"agree": 19, "disagree": 0, "too_close_to_tell": 2}, "mean_difference": -0.186, "mean_absolute_difference_as_percent_of_the_mean_size": 1.9, "mean_absolute_difference_in_changes_between_members_as_percent_of_their_mean_size": 18.9}, "CCSD(T) against ωB97M-V": {"on_each_member's_sign": {"agree": 7, "disagree": 0}, "on_each_pair's_order": {"agree": 20, "disagree": 0, "too_close_to_tell": 1}, "mean_difference": -0.0857, "mean_absolute_difference_as_percent_of_the_mean_size": 0.9, "mean_absolute_difference_in_changes_between_members_as_percent_of_their_mean_size": 10.8}}}, {"quantity": "the adiabatic ionisation energy, in eV", "methods_and_checks": ["Single points in PySCF, in a triple-zeta basis with diffuse functions (quadruple zeta for CCSD(T)), on ωB97X-D3(BJ) structures, with a shared spin–orbit shift and, unless the value is vertical, zero-point energy. A member may never have been made. Each ion has the lowest form that any start reached. Other isomers weren't searched for, and may lie lower. The check that follows covers only the members that are marked as within it. On 23 measured adiabatic ionisation energies of transition metals' compounds (small oxides, carbonyls, Cp compounds and three monofluorides), ωB97M-V is off by a mean of 0.22 eV (2.9%), which passes the limit of 5% that was set beforehand, as do its trends."], "members": [{"member": "IrHCl2 (X = H)", "ωB97M-V": 9.76, "PBE0-D3(BJ)": 9.54, "r²SCAN-D4": 9.45, "B2GP-PLYP-D3(BJ)": 9.62, "CCSD(T)": 9.73}, {"member": "IrMeCl2 (X = Me)", "note": "The methods disagree on the spin of IrMeCl2⁺: the doublet is lower in B2GP-PLYP-D3(BJ), by up to 0.07 eV. The relaxed IrMeCl2⁺ is taken as the quartet in every method.", "ωB97M-V": 9.38, "PBE0-D3(BJ)": 9.18, "r²SCAN-D4": 9.06, "B2GP-PLYP-D3(BJ)": 9.27, "CCSD(T)": 9.37}, {"member": "IrFCl2 (X = F)", "note": "The methods disagree on the spin of IrFCl2⁺: the quartet is lower in r²SCAN-D4, by up to 0.03 eV. The relaxed IrFCl2⁺ is taken as the doublet in every method.", "ωB97M-V": 9.94, "PBE0-D3(BJ)": 9.76, "r²SCAN-D4": 9.55, "B2GP-PLYP-D3(BJ)": 9.67, "CCSD(T)": 9.82}, {"member": "IrCl3 (X = Cl)", "note": "The quartet of IrCl3⁺ lies too close to its doublet to be sure of its spin.", "ωB97M-V": 9.59, "PBE0-D3(BJ)": 9.38, "r²SCAN-D4": 9.19, "B2GP-PLYP-D3(BJ)": 9.26, "CCSD(T)": 9.43}, {"member": "IrCl2Br (X = Br)", "note": "The methods disagree on the spin of IrCl2Br⁺: the doublet is lower in B2GP-PLYP-D3(BJ), by up to 0.04 eV. The relaxed IrCl2Br⁺ is taken as the quartet in every method.", "ωB97M-V": 9.59, "PBE0-D3(BJ)": 9.34, "r²SCAN-D4": 9.13, "B2GP-PLYP-D3(BJ)": 9.28, "CCSD(T)": 9.48}, {"member": "IrCl2(NH2) (X = NH2, amido)", "ωB97M-V": 8.67, "PBE0-D3(BJ)": 8.47, "r²SCAN-D4": 8.23, "B2GP-PLYP-D3(BJ)": 8.56, "CCSD(T)": 8.62}, {"member": "IrCl2(OH) (X = OH, hydroxo)", "note": "The triplet of IrCl2(OH) lies too close to its singlet to be sure of its spin.", "ωB97M-V": 9.24, "PBE0-D3(BJ)": 9.01, "r²SCAN-D4": 8.74, "B2GP-PLYP-D3(BJ)": 9.0, "CCSD(T)": 9.14}], "agreement": {"margin": 0.05, "all methods": {"on_each_member's_sign": {"agree": 7, "disagree": 0}, "on_each_pair's_order": {"agree": 17, "disagree": 0, "too_close_to_tell": 4}}, "PBE0-D3(BJ) against ωB97M-V": {"on_each_member's_sign": {"agree": 7, "disagree": 0}, "on_each_pair's_order": {"agree": 20, "disagree": 0, "too_close_to_tell": 1}, "mean_difference": -0.213, "mean_absolute_difference_as_percent_of_the_mean_size": 2.3, "mean_absolute_difference_in_changes_between_members_as_percent_of_their_mean_size": 5.7}, "r²SCAN-D4 against ωB97M-V": {"on_each_member's_sign": {"agree": 7, "disagree": 0}, "on_each_pair's_order": {"agree": 20, "disagree": 0, "too_close_to_tell": 1}, "mean_difference": -0.403, "mean_absolute_difference_as_percent_of_the_mean_size": 4.3, "mean_absolute_difference_in_changes_between_members_as_percent_of_their_mean_size": 17.8}, "B2GP-PLYP-D3(BJ) against ωB97M-V": {"on_each_member's_sign": {"agree": 7, "disagree": 0}, "on_each_pair's_order": {"agree": 17, "disagree": 0, "too_close_to_tell": 4}, "mean_difference": -0.216, "mean_absolute_difference_as_percent_of_the_mean_size": 2.3, "mean_absolute_difference_in_changes_between_members_as_percent_of_their_mean_size": 23.5}, "CCSD(T) against ωB97M-V": {"on_each_member's_sign": {"agree": 7, "disagree": 0}, "on_each_pair's_order": {"agree": 20, "disagree": 0, "too_close_to_tell": 1}, "mean_difference": -0.0829, "mean_absolute_difference_as_percent_of_the_mean_size": 0.9, "mean_absolute_difference_in_changes_between_members_as_percent_of_their_mean_size": 13.6}}}, {"quantity": "the adiabatic electron affinity, in eV", "methods_and_checks": ["Single points in PySCF, in a triple-zeta basis with diffuse functions (quadruple zeta for CCSD(T)), on ωB97X-D3(BJ) structures, with a shared spin–orbit shift and, unless the value is vertical, zero-point energy. A member may never have been made. Each ion has the lowest form that any start reached. Other isomers weren't searched for, and may lie lower. The check that follows covers only the members that are marked as within it. On 36 measured adiabatic electron affinities of transition metals' compounds (mostly oxides and carbonyls, with only two halides), ωB97M-V is off by a mean of 0.20 eV (9.8%), which passes the limit of 12% that was set beforehand, as do its trends."], "members": [{"member": "IrHCl2 (X = H)", "ωB97M-V": 3.0, "PBE0-D3(BJ)": 2.82, "r²SCAN-D4": 2.7, "B2GP-PLYP-D3(BJ)": 2.95, "CCSD(T)": 2.97}, {"member": "IrMeCl2 (X = Me)", "ωB97M-V": 2.83, "PBE0-D3(BJ)": 2.64, "r²SCAN-D4": 2.52, "B2GP-PLYP-D3(BJ)": 2.78, "CCSD(T)": 2.8}, {"member": "IrFCl2 (X = F)", "ωB97M-V": 3.4, "PBE0-D3(BJ)": 3.15, "r²SCAN-D4": 2.99, "B2GP-PLYP-D3(BJ)": 3.27, "CCSD(T)": 3.34}, {"member": "IrCl3 (X = Cl)", "note": "The quartet of IrCl3⁻ lies too close to its doublet to be sure of its spin.", "ωB97M-V": 3.55, "PBE0-D3(BJ)": 3.27, "r²SCAN-D4": 3.1, "B2GP-PLYP-D3(BJ)": 3.36, "CCSD(T)": 3.46}, {"member": "IrCl2Br (X = Br)", "note": "The quartet of IrCl2Br⁻ lies too close to its doublet to be sure of its spin.", "ωB97M-V": 3.54, "PBE0-D3(BJ)": 3.25, "r²SCAN-D4": 3.09, "B2GP-PLYP-D3(BJ)": 3.33, "CCSD(T)": 3.43}, {"member": "IrCl2(NH2) (X = NH2, amido)", "ωB97M-V": 2.48, "PBE0-D3(BJ)": 2.26, "r²SCAN-D4": 2.19, "B2GP-PLYP-D3(BJ)": 2.22, "CCSD(T)": 2.34}, {"member": "IrCl2(OH) (X = OH, hydroxo)", "note": "The triplet of IrCl2(OH) lies too close to its singlet to be sure of its spin.", "ωB97M-V": 3.06, "PBE0-D3(BJ)": 2.84, "r²SCAN-D4": 2.74, "B2GP-PLYP-D3(BJ)": 2.84, "CCSD(T)": 2.97}], "agreement": {"margin": 0.05, "all methods": {"on_each_member's_sign": {"agree": 7, "disagree": 0}, "on_each_pair's_order": {"agree": 19, "disagree": 1, "too_close_to_tell": 1}}, "PBE0-D3(BJ) against ωB97M-V": {"on_each_member's_sign": {"agree": 7, "disagree": 0}, "on_each_pair's_order": {"agree": 19, "disagree": 0, "too_close_to_tell": 2}, "mean_difference": -0.233, "mean_absolute_difference_as_percent_of_the_mean_size": 7.5, "mean_absolute_difference_in_changes_between_members_as_percent_of_their_mean_size": 10.7}, "r²SCAN-D4 against ωB97M-V": {"on_each_member's_sign": {"agree": 7, "disagree": 0}, "on_each_pair's_order": {"agree": 19, "disagree": 0, "too_close_to_tell": 2}, "mean_difference": -0.361, "mean_absolute_difference_as_percent_of_the_mean_size": 11.6, "mean_absolute_difference_in_changes_between_members_as_percent_of_their_mean_size": 17.5}, "B2GP-PLYP-D3(BJ) against ωB97M-V": {"on_each_member's_sign": {"agree": 7, "disagree": 0}, "on_each_pair's_order": {"agree": 19, "disagree": 1, "too_close_to_tell": 1}, "mean_difference": -0.159, "mean_absolute_difference_as_percent_of_the_mean_size": 5.1, "mean_absolute_difference_in_changes_between_members_as_percent_of_their_mean_size": 20.9}, "CCSD(T) against ωB97M-V": {"on_each_member's_sign": {"agree": 7, "disagree": 0}, "on_each_pair's_order": {"agree": 19, "disagree": 0, "too_close_to_tell": 2}, "mean_difference": -0.0786, "mean_absolute_difference_as_percent_of_the_mean_size": 2.5, "mean_absolute_difference_in_changes_between_members_as_percent_of_their_mean_size": 10.3}}}, {"quantity": "the peak of the total cross section for ionisation by electrons, in Å²", "methods_and_checks": ["The binary-encounter-Bethe (BEB) model, on PySCF's Hartree–Fock orbitals with its threshold moved to DFT's ionisation energy, or on G₀W₀'s levels from ωB97X-D3(BJ). Both have core potentials beyond Ne. On 1 measured peak cross section of a transition metal's compound, BEB on Hartree–Fock's levels is off by 0.30 Å² (2.0%), but that is too few to judge."], "members": [{"member": "IrHCl2 (X = H)", "BEB on Hartree–Fock's levels": 11.3, "BEB on G₀W₀'s levels": 13.5}, {"member": "IrMeCl2 (X = Me)", "BEB on Hartree–Fock's levels": 13.9, "BEB on G₀W₀'s levels": 16.6}, {"member": "IrFCl2 (X = F)", "BEB on Hartree–Fock's levels": 11.1, "BEB on G₀W₀'s levels": 13.5}, {"member": "IrCl3 (X = Cl)", "BEB on Hartree–Fock's levels": 13.4, "BEB on G₀W₀'s levels": 16.2}, {"member": "IrCl2Br (X = Br)", "BEB on Hartree–Fock's levels": 14.2, "BEB on G₀W₀'s levels": 17.2}, {"member": "IrCl2(NH2) (X = NH2, amido)", "BEB on Hartree–Fock's levels": 14.1, "BEB on G₀W₀'s levels": 16.8}, {"member": "IrCl2(OH) (X = OH, hydroxo)", "note": "The triplet of IrCl2(OH) lies too close to its singlet to be sure of its spin.", "BEB on Hartree–Fock's levels": 12.7, "BEB on G₀W₀'s levels": 15.3}], "agreement": {"BEB on G₀W₀'s levels against BEB on Hartree–Fock's levels": {"on_each_member's_sign": {"agree": 7, "disagree": 0}, "on_each_pair's_order": {"agree": 20, "disagree": 0, "too_close_to_tell": 1}, "mean_difference": 2.63, "mean_absolute_difference_as_percent_of_the_mean_size": 20.3, "mean_absolute_difference_in_changes_between_members_as_percent_of_their_mean_size": 20.5}}}, {"quantity": "the mean static electronic polarisability, in Å³", "methods_and_checks": ["ωB97M-V without its VV10 term, in PySCF, with all electrons in x2c-TZVPPall and diffuse functions. The polarisability is the electronic part alone, from the dipole in small static fields. The check that follows covers only the members that are marked as within it. On 16 measured polarisabilities (of hydrides, halides, three metallocenes and OsO4), ωB97M-V is off by a mean of 0.31 Å³ (3.6%), which passes the limit of 6% that was set beforehand, as do its trends."], "members": [{"member": "IrHCl2 (X = H)", "ωB97M-V": 10.5}, {"member": "IrMeCl2 (X = Me)", "ωB97M-V": 12.4}, {"member": "IrFCl2 (X = F)", "ωB97M-V": 10.1}, {"member": "IrCl3 (X = Cl)", "ωB97M-V": 12.9}, {"member": "IrCl2Br (X = Br)", "ωB97M-V": 14.0}, {"member": "IrCl2(NH2) (X = NH2, amido)", "ωB97M-V": 11.8}, {"member": "IrCl2(OH) (X = OH, hydroxo)", "note": "The triplet of IrCl2(OH) lies too close to its singlet to be sure of its spin.", "ωB97M-V": 11.0}]}]}